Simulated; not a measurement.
{"series": "A molecule breaks one of a surface atom's bonds (the etchant: HF; the proton's relay: none; the surface: α-cristobalite SiO₂(101) with 4.9 single silanols per nm²; the site: 1; the bond: to *O (a back bond); the atom's bonds to the solid: 3)", "what_changes": "the atom's end groups", "about": "These values are gathered from the members' own records, and the series may have further members that aren't given here. A pair of members is compared in the methods that have both. The methods disagree on it if two put it in opposite orders, each by more than any stated margin, and it's otherwise too close to tell if one is within that margin. Signs are counted likewise. A percentage is null where the mean size is within the margin. Agreement between methods doesn't show that they're right.", "quantities": [{"quantity": "the barrier from the lowest earlier minimum on the surface to the saddle, in eV", "methods_and_checks": ["Plane-wave PAW DFT on slabs in VASP 6.6.1, with no zero-point terms. A learned potential proposed the structures, r²SCAN+rVV10 converged them, and any other method is a single point on those. Where 17 saddles from the same search were set against experiments, mostly for small molecules on silicon and metals, r²SCAN+rVV10's energy from the gas was off by 0.38 eV on average (70% of their mean size), and too low in 16. Against seven measured activation energies of eliminations from silanes, halodisilanes and germanes in the gas, r²SCAN+rVV10 with zero-point terms was off by 0.18 eV on average (8%), and missed our mark on the changes between like reactions (0.28 eV off, or about 100% of their mean size). On those molecules ωB97M-V (7%) and CCSD(T) (5%) met our marks. The highest step of one atom's removal didn't predict the measured activation energies of eight whole etches of Si and SiO₂, and missed our mark. Three of those, all by halogens or their atoms, had a stage for which no path to a stable product was found, and the other five were off by 0.8 eV on average (about 80%). These checks, and any counts of repeated searches, are from calculations in our DFT code, another code. The quickest 26 of 28 steps that were searched afresh in both codes had the same sort of outcome, though in one a search found only a part of the path. Their r²SCAN+rVV10 barriers and other energies differed by a mean 0.018 eV (under 2%), and by at most 0.05 eV but for two reaction energies (0.13 and 0.28 eV), whose searches probably found different products. The other 2 weren't compared. RPBE has no dispersion term, so can put a state that dispersion binds, as it does a large adsorbed molecule, far too high. The methods' agreement is therefore also counted without it. A value “on a cluster” is a hybrid's on the slab, corrected to the named method on a cluster that is cut from it, and so isn't independent of that hybrid's."]}, {"quantity": "the largest rise on the whole way from the reactants to the products, any desorption included, in eV", "methods_and_checks": ["Plane-wave PAW DFT on slabs in VASP 6.6.1, with no zero-point terms. A learned potential proposed the structures, r²SCAN+rVV10 converged them, and any other method is a single point on those. Where 17 saddles from the same search were set against experiments, mostly for small molecules on silicon and metals, r²SCAN+rVV10's energy from the gas was off by 0.38 eV on average (70% of their mean size), and too low in 16. Against seven measured activation energies of eliminations from silanes, halodisilanes and germanes in the gas, r²SCAN+rVV10 with zero-point terms was off by 0.18 eV on average (8%), and missed our mark on the changes between like reactions (0.28 eV off, or about 100% of their mean size). On those molecules ωB97M-V (7%) and CCSD(T) (5%) met our marks. The highest step of one atom's removal didn't predict the measured activation energies of eight whole etches of Si and SiO₂, and missed our mark. Three of those, all by halogens or their atoms, had a stage for which no path to a stable product was found, and the other five were off by 0.8 eV on average (about 80%). These checks, and any counts of repeated searches, are from calculations in our DFT code, another code. The quickest 26 of 28 steps that were searched afresh in both codes had the same sort of outcome, though in one a search found only a part of the path. Their r²SCAN+rVV10 barriers and other energies differed by a mean 0.018 eV (under 2%), and by at most 0.05 eV but for two reaction energies (0.13 and 0.28 eV), whose searches probably found different products. The other 2 weren't compared. RPBE has no dispersion term, so can put a state that dispersion binds, as it does a large adsorbed molecule, far too high. The methods' agreement is therefore also counted without it. A value “on a cluster” is a hybrid's on the slab, corrected to the named method on a cluster that is cut from it, and so isn't independent of that hybrid's."]}, {"quantity": "the saddle's energy from the gas, in eV", "methods_and_checks": ["Plane-wave PAW DFT on slabs in VASP 6.6.1, with no zero-point terms. A learned potential proposed the structures, r²SCAN+rVV10 converged them, and any other method is a single point on those. Where 17 saddles from the same search were set against experiments, mostly for small molecules on silicon and metals, r²SCAN+rVV10's energy from the gas was off by 0.38 eV on average (70% of their mean size), and too low in 16. Against seven measured activation energies of eliminations from silanes, halodisilanes and germanes in the gas, r²SCAN+rVV10 with zero-point terms was off by 0.18 eV on average (8%), and missed our mark on the changes between like reactions (0.28 eV off, or about 100% of their mean size). On those molecules ωB97M-V (7%) and CCSD(T) (5%) met our marks. The highest step of one atom's removal didn't predict the measured activation energies of eight whole etches of Si and SiO₂, and missed our mark. Three of those, all by halogens or their atoms, had a stage for which no path to a stable product was found, and the other five were off by 0.8 eV on average (about 80%). These checks, and any counts of repeated searches, are from calculations in our DFT code, another code. The quickest 26 of 28 steps that were searched afresh in both codes had the same sort of outcome, though in one a search found only a part of the path. Their r²SCAN+rVV10 barriers and other energies differed by a mean 0.018 eV (under 2%), and by at most 0.05 eV but for two reaction energies (0.13 and 0.28 eV), whose searches probably found different products. The other 2 weren't compared. RPBE has no dispersion term, so can put a state that dispersion binds, as it does a large adsorbed molecule, far too high. The methods' agreement is therefore also counted without it. A value “on a cluster” is a hybrid's on the slab, corrected to the named method on a cluster that is cut from it, and so isn't independent of that hybrid's."]}, {"quantity": "the adsorption energy, in eV", "methods_and_checks": ["Plane-wave PAW DFT on slabs in VASP 6.6.1, with no zero-point terms. A learned potential proposed the structures, r²SCAN+rVV10 converged them, and any other method is a single point on those. Where 17 saddles from the same search were set against experiments, mostly for small molecules on silicon and metals, r²SCAN+rVV10's energy from the gas was off by 0.38 eV on average (70% of their mean size), and too low in 16. Against seven measured activation energies of eliminations from silanes, halodisilanes and germanes in the gas, r²SCAN+rVV10 with zero-point terms was off by 0.18 eV on average (8%), and missed our mark on the changes between like reactions (0.28 eV off, or about 100% of their mean size). On those molecules ωB97M-V (7%) and CCSD(T) (5%) met our marks. The highest step of one atom's removal didn't predict the measured activation energies of eight whole etches of Si and SiO₂, and missed our mark. Three of those, all by halogens or their atoms, had a stage for which no path to a stable product was found, and the other five were off by 0.8 eV on average (about 80%). These checks, and any counts of repeated searches, are from calculations in our DFT code, another code. The quickest 26 of 28 steps that were searched afresh in both codes had the same sort of outcome, though in one a search found only a part of the path. Their r²SCAN+rVV10 barriers and other energies differed by a mean 0.018 eV (under 2%), and by at most 0.05 eV but for two reaction energies (0.13 and 0.28 eV), whose searches probably found different products. The other 2 weren't compared. RPBE has no dispersion term, so can put a state that dispersion binds, as it does a large adsorbed molecule, far too high. The methods' agreement is therefore also counted without it. A value “on a cluster” is a hybrid's on the slab, corrected to the named method on a cluster that is cut from it, and so isn't independent of that hybrid's."], "members": [{"r²SCAN+rVV10": -0.68, "HSE06-D3(BJ)": -0.65, "rev-vdW-DF2": -0.61, "RPBE": -0.41}, {"r²SCAN+rVV10": -0.64, "CCSD(T) on a cluster": -0.57, "HSE06-D3(BJ)": -0.59, "rev-vdW-DF2": -0.58, "RPBE": -0.32, "ωB97M-V on a cluster": -0.59}, {"note": "Its own record lists a doubt.", "r²SCAN+rVV10": -0.87, "CCSD(T) on a cluster": -0.68, "HSE06-D3(BJ)": -0.81, "rev-vdW-DF2": -0.81, "RPBE": -0.58, "ωB97M-V on a cluster": -0.73}, {"r²SCAN+rVV10": -0.77, "CCSD(T) on a cluster": -0.66, "HSE06-D3(BJ)": -0.72, "rev-vdW-DF2": -0.7, "RPBE": -0.44, "ωB97M-V on a cluster": -0.69}, {"note": "Its own record lists a doubt.", "r²SCAN+rVV10": -0.77, "HSE06-D3(BJ)": -0.72, "rev-vdW-DF2": -0.7, "RPBE": -0.45}, {"r²SCAN+rVV10": -0.72, "HSE06-D3(BJ)": -0.68, "rev-vdW-DF2": -0.65, "RPBE": -0.4}, {"r²SCAN+rVV10": -0.66, "CCSD(T) on a cluster": -0.59, "HSE06-D3(BJ)": -0.6, "rev-vdW-DF2": -0.6, "RPBE": -0.34, "ωB97M-V on a cluster": -0.6}, {"r²SCAN+rVV10": -0.69, "CCSD(T) on a cluster": -0.63, "HSE06-D3(BJ)": -0.64, "rev-vdW-DF2": -0.64, "RPBE": -0.39, "ωB97M-V on a cluster": -0.64}]}, {"quantity": "the reaction energy, in eV", "methods_and_checks": ["Plane-wave PAW DFT on slabs in VASP 6.6.1, with no zero-point terms. A learned potential proposed the structures, r²SCAN+rVV10 converged them, and any other method is a single point on those. Where 17 saddles from the same search were set against experiments, mostly for small molecules on silicon and metals, r²SCAN+rVV10's energy from the gas was off by 0.38 eV on average (70% of their mean size), and too low in 16. Against seven measured activation energies of eliminations from silanes, halodisilanes and germanes in the gas, r²SCAN+rVV10 with zero-point terms was off by 0.18 eV on average (8%), and missed our mark on the changes between like reactions (0.28 eV off, or about 100% of their mean size). On those molecules ωB97M-V (7%) and CCSD(T) (5%) met our marks. The highest step of one atom's removal didn't predict the measured activation energies of eight whole etches of Si and SiO₂, and missed our mark. Three of those, all by halogens or their atoms, had a stage for which no path to a stable product was found, and the other five were off by 0.8 eV on average (about 80%). These checks, and any counts of repeated searches, are from calculations in our DFT code, another code. The quickest 26 of 28 steps that were searched afresh in both codes had the same sort of outcome, though in one a search found only a part of the path. Their r²SCAN+rVV10 barriers and other energies differed by a mean 0.018 eV (under 2%), and by at most 0.05 eV but for two reaction energies (0.13 and 0.28 eV), whose searches probably found different products. The other 2 weren't compared. RPBE has no dispersion term, so can put a state that dispersion binds, as it does a large adsorbed molecule, far too high. The methods' agreement is therefore also counted without it. A value “on a cluster” is a hybrid's on the slab, corrected to the named method on a cluster that is cut from it, and so isn't independent of that hybrid's."], "members": [{"note": "It's to the lowest product found. The path's own is -0.41 eV in r²SCAN+rVV10.", "r²SCAN+rVV10": -0.48, "HSE06-D3(BJ)": -0.32, "rev-vdW-DF2": -0.39, "RPBE": -0.11}, {"note": "It's to the lowest product found, which is at another bond or site than the path. The path's own is +0.42 eV in r²SCAN+rVV10.", "r²SCAN+rVV10": -0.47, "HSE06-D3(BJ)": -0.32, "rev-vdW-DF2": -0.37, "RPBE": -0.05}, {"note": "Its own record lists a doubt. It's to the lowest product found, which is at another bond or site than the path. The path's own is +0.16 eV in r²SCAN+rVV10. ", "r²SCAN+rVV10": -0.57, "HSE06-D3(BJ)": -0.42, "rev-vdW-DF2": -0.46, "RPBE": -0.15}, {"note": "It's to the lowest product found, which is at another bond or site than the path. The path's own is +0.20 eV in r²SCAN+rVV10. ", "r²SCAN+rVV10": -0.51, "HSE06-D3(BJ)": -0.37, "rev-vdW-DF2": -0.42, "RPBE": -0.08}, {"note": "Its own record lists a doubt. It's to the lowest product found, which is at another bond or site than the path. The path's own is +0.49 eV in r²SCAN+rVV10.", "r²SCAN+rVV10": -0.44, "HSE06-D3(BJ)": -0.3, "rev-vdW-DF2": -0.32, "RPBE": -0.1}, {"note": "It's to the lowest product found, which is at another bond or site than the path. The path's own is +0.60 eV in r²SCAN+rVV10.", "r²SCAN+rVV10": -0.45, "HSE06-D3(BJ)": -0.3, "rev-vdW-DF2": -0.34, "RPBE": -0.08}, {"note": "It's to the lowest product found, which is at another bond or site than the path. The path's own is +0.52 eV in r²SCAN+rVV10.", "r²SCAN+rVV10": -0.46, "HSE06-D3(BJ)": -0.31, "rev-vdW-DF2": -0.35, "RPBE": -0.08}, {"note": "It's to the lowest product found, which is at another bond or site than the path. The path's own is -0.02 eV in r²SCAN+rVV10.", "r²SCAN+rVV10": -0.47, "HSE06-D3(BJ)": -0.33, "rev-vdW-DF2": -0.38, "RPBE": -0.07}]}]}